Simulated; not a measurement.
{"formula": "CaMgP2O7", "space_group": "P-1", "property": "point defect", "of": {"defect": "N on O's site", "site": ["O", "2i", 0.2195, 0.8947, 0.0169]}, "method": {"name": "r²SCAN supercell at one k-point, searched from several starting structures in PBEsol, relaxed in VASP, given its energies by single points in our DFT code, corrected for its size, and set against HSE06's band edges", "program": "VASP 6.6.1 for the supercells' structures, with our DFT code for their energies, our DFT code for the band edges and the permittivity, and pydefect 0.10.1 for the correction", "known_error": "Twenty-four acceptors' levels were 0.26 eV from measured ones on average, and mostly too deep; formation energies were 0.5 eV off for Schottky and Frenkel pairs, nearly all in halides, and a like calculation of neutral oxygen vacancies was 0.8 eV off. All those tests but the oxygen vacancies' had VASP's energies for the supercells, and not our DFT code's. The cells weren't relaxed again in our DFT code, which would usually change the energies only slightly. A capture's relaxation and emission peak are more sensitive to that."}, "notes": ["Charges from +1 to −1 were calculated, in a supercell of 88 atoms whose images lie 9.5 Å apart. There, at one mean-value k-point, away from Γ, VASP relaxed eleven defect structures with PBEsol, and then, with r²SCAN, the best at each charge that the defect held. A relaxation stops, often at its first step in the second functional, once it is predicted to gain under 4 meV more in the first or 8 meV in the second, and that gain is counted. One that runs out of steps may have up to 50 meV left. The size correction (after Kumagai and Oba) uses a static permittivity of 6.8 to 10.7 by axis. Of three sites it is on the one that is lowest at a charge of −1, by 0.74 and 1.20 eV in PBEsol. Its other charges were started only there, and on another site its levels may differ. Of the seven sites that O has, only three were calculated.", "The remaining notes are on the crystal's structure and ground state.", "The gap in r²SCAN is typically 20 to 30% too narrow, by our tests."], "caution": "Some of these results are doubtful; see the notes after them.", "values": {"host_band_gap_eV": 7.22, "stable_charges": [1, 0, -1], "transition_levels": [{"charges": "+1/0", "above_valence_band_eV": null, "below_conduction_band_eV": null}, {"charges": "0/-1", "above_valence_band_eV": 2.39, "below_conduction_band_eV": 4.82}], "formation_energy_with_fermi_level_at_valence_band_top_eV": {"+1": null, "0": 2.25, "-1": 4.64}, "formation_energy_with_fermi_level_in_mid_gap_eV": 1.03, "growth_for_these_energies": {"favours_the_defect": "most", "chemical_potentials_from_elements_at_0_K_eV": {"N": -1.03, "O": -3.45}, "in_equilibrium_with": ["N₂ gas at 1000 K and 1 bar", "elemental P", "solid Mg₂P₂O₇ from the Materials Project", "solid Mg₃(PO₄)₂ from the Materials Project"]}, "unpaired_electrons": {"+1": null, "0": 1, "-1": 0}, "capture_of_a_carrier": {"charge_before": 0, "captures": "electron", "zero_phonon_line_eV": 4.82, "relaxation_energy_eV": 1.53, "mean_phonon_energy_meV": 93, "huang_rhys_factor": null, "classical_barrier_to_nonradiative_capture_eV": null, "emission_peak_if_radiative_eV": 3.29, "emission_width_at_300_K_eV": 0.91}}, "structure": {"cell": {"a": 6.437, "b": 6.531, "c": 6.622, "alpha": 66.14, "beta": 87.03, "gamma": 82.52}, "sites": [["Ca", "2i", 0.14, 0.2313, 0.3203], ["Mg", "2i", 0.3512, 0.4017, 0.7251], ["P", "2i", 0.142, 0.7307, 0.2493], ["P", "2i", 0.3709, 0.8615, 0.8276], ["O", "2i", 0.029, 0.3949, 0.7828], ["O", "2i", 0.066, 0.8838, 0.3631], ["O", "2i", 0.2195, 0.8947, 0.0169], ["O", "2i", 0.2716, 0.7066, 0.7534], ["O", "2i", 0.3283, 0.5542, 0.3646], ["O", "2i", 0.3743, 0.1023, 0.6575], ["O", "2i", 0.4158, 0.244, 0.063]], "relaxed_in": "r²SCAN", "starting_structure": "a guess, made by putting other elements into another crystal's structure, and relaxing or resizing it with learned potentials"}, "ground_state": {"method": "r²SCAN", "program": "our DFT code", "energy_above_hull_meV_per_atom": 0, "magnetic_order": "none"}, "notes_on_the_results": {"notes": ["Aligned by the mean electrostatic potential, HSE06's valence-band top lies 0.85 eV below r²SCAN's, and its conduction-band bottom 0.29 eV above r²SCAN's, whose gap is 6.08 eV with the supercell's settings. Unless it is said below, a deep level stays put while those edges move, so its depth changes by that edge's shift.", "The formation energies and levels are from single points in our DFT code with r²SCAN, at the same k-point, on the structures that VASP relaxed: the perfect cell's and the defect's at charges of +1, 0 and −1. The elements' energies are our DFT code's too, as the chemical potentials are. The structures, the spins, the orbitals that decide which states count and the relaxation that follows a capture are VASP's. So are r²SCAN's own gap and band edges above, and the energy by which the perfect crystal traps a carrier, which therefore compares only roughly with the energies here.", "At a charge of −1, it has 2 P at 1.57 Å, where O had 2 P at 1.58 to 1.61 Å. At a charge of 0, with one unpaired electron and 63% of the atoms' spin on one N, it has 2 P at 1.63 Å, where O had 2 P at 1.58 to 1.61 Å. At a charge of +1, it has 2 P at 1.63 to 1.68 Å and 1 O at 1.63 Å, where O had 2 P at 1.58 to 1.61 Å, and lies 0.3 Å off the site, and one O atom has moved 0.7 Å towards the defect's site.", "At a charge of 0 the defect can capture an electron from the conduction-band bottom, which frees 4.82 eV. The atoms then move, by 2.4 amu^½ Å in mass-weighted distance, and give 1.53 eV to phonons, so the emission peaks at 3.29 eV. Of that relaxation, 0.51 eV is the correction for the cell's size, mostly for the ions' polarisation beyond it. The motion and its forces are only those within the cell. By the forces that set off that motion, the phonons' mean energy is 93 meV. That makes the band 0.89 eV wide at half its height in the cold, and 0.91 eV at 300 K. The classical barrier to capture and the Huang–Rhys factor are too sensitive to the small forces that were left on the initial structure to be given. Any error in HSE06's gap passes into these energies. Stiff modes rule the phonons' mean energy, so a Huang–Rhys factor made from it would be a lower bound. The electron is taken from its band's edge, though by this method it first traps itself in this crystal, by 1.15 eV, which would lower the zero-phonon line by as much. In our tests in GaN, this method's emission peaks were 0.15 to 0.9 eV too low.", "N₂ and O₂ are taken as no richer than at 1000 K and 1 bar, and all else is at 0 K. With the Fermi level less than 2.58 eV below the conduction-band bottom its energy is below zero, so it would form until it had pushed the Fermi level back.", "The level (+1/0) lies inside r²SCAN's own valence band, and would leave the gap if it moved with that edge to HSE06's. By this method, the last hole at a charge of +1 is bound hardly more deeply, if at all, than one that traps itself in the perfect crystal, which gains 1.15 eV with its self-interaction avoided. So it may belong or pass to the host, and that charge may not be stable. Only the nearest neighbours are listed, so longer bonds may be left out. HSE06 often makes so wide a gap too narrow, by a few tenths of an eV or, in the widest, by over 2 eV, so levels may lie further from one edge or both than is given, and one just inside the true gap may be missed. The edges' error also passes into the formation energies of charged states, and of those with a shallow or localised carrier.", "With two or more holes, this defect may have a lower structure than the search found, since the atoms around it can then bond or move in more ways than were tried. So the values that this is likeliest to change aren't given, and the others are for the structures that were found."]}, "run_times": {"this_property": ["Our DFT code, r²SCAN single point (22 atoms, 48 k-points): 14 s on 4 vCPUs (AMD EPYC).", "Our DFT code, HSE06 single point with band energies (22 atoms, 3×3×3 k-mesh, bands at 1 k-point): 82 s on 16 vCPUs (AMD EPYC).", "Our DFT code, r²SCAN single point with band energies (22 atoms, 80 k-points, bands at 4 k-points): 12 s on 16 vCPUs (AMD EPYC).", "Our DFT code, r²SCAN DFPT Γ-point phonons, permittivity and Born charges with their ground state (22 atoms, 48 k-points, further k-points of its own for the field's response): 58 s on 16 vCPUs (AMD EPYC).", "pydefect, finite-size charge corrections, 12 runs: 2 to 3 s each on 4 vCPUs (AMD EPYC), summing to 30 s.", "Our DFT code, r²SCAN single point, 4 runs (88 atoms, 1 k-point): from 35 s to 2.4 min (both of those: charged cell) on 4 vCPUs (Intel Xeon), summing to 5.8 min.", "Its runs, timed or not, include those on the perfect crystal, and any on an element, but not those behind its hull of competing phases."]}}